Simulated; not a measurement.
{"formula": "SrPdZnGa", "space_group": "R3m", "property": "plasma frequency and Fermi velocity", "method": {"name": "r²SCAN", "program": "The DFT code and BoltzTraP2 26.3.1", "known_error": "In our tests on 28 metals, its plasma frequencies missed the measured ones by 13% in the median and were mostly too high, most of all in the magnets Fe and FeSn, at 1.7 and 2.6 times the measured."}, "notes": ["BoltzTraP2 interpolated the bands from 264 irreducible k-points. The sums over the Fermi surface are at 300 K, without spin–orbit coupling. The plasma frequency is Drude's, unscreened. All electrons are taken to have one mean free path λ, which isn't calculated. Correlations that make electrons heavier are left out."], "structure": {"cell": {"a": 4.385, "c": 16.42}, "sites": [["Sr", "3a", 0, 0, 0], ["Pd", "3a", 0, 0, 0.1906], ["Zn", "3a", 0, 0, 0.5205], ["Ga", "3a", 0, 0, 0.8046]], "relaxed_in": "r²SCAN", "starting_structure": "a calculated one from the Alexandria database"}, "values": {"plasma_frequency_eV": 4.72, "rms_fermi_velocity_1e5_m_per_s": 6.26, "resistivity_times_mean_free_path_1e-16_ohm_m2": 17.9, "lowest_plasma_frequency_eV": 1.93, "highest_plasma_frequency_eV": 5.61, "resistivity_times_mean_free_path_along_best_axis_1e-16_ohm_m2": 13.6, "resistivity_times_mean_free_path_along_worst_axis_1e-16_ohm_m2": 50.6}, "ground_state": {"method": "r²SCAN", "program": "dft", "energy_above_hull_meV_per_atom": 51, "magnetic_order": "none"}, "notes_on_the_results": {"notes": ["The plasma frequency is 5.61 eV in the ab plane and 1.93 along c, with a root mean square of 4.72. On their own k-mesh, these sums have 0.50 states per eV and atom at the Fermi level.", "The resistivity times λ is 13.6 × 10⁻¹⁶ Ω m² in the ab plane and 50.6 along c, with a harmonic mean of 17.9."]}, "run_times": {"this_property": ["r²SCAN single point with band energies, 3 runs (4 atoms, 675 k-points): from 11 s (bands at 101 k-points) to 27 s (bands at 320 k-points) on 4 vCPUs (AMD EPYC), summing to 56 s.", "BoltzTraP2, band interpolation and Boltzmann transport, 2 runs (4 atoms, 3 bands): 9 s (101 irreducible k-points) and 10 s (264 irreducible k-points) on 4 vCPUs (Intel Xeon).", "Together these used 5.0 vCPU-minutes."]}}